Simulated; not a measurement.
{"formula": "C20H20CuF6N4P", "space_group": "I-4", "property": "electric field gradients and quadrupole couplings", "method": {"name": "r²SCAN+rVV10", "program": "dft", "known_error": "In our tests on 74 crystals, 83 quadrupole couplings of various elements lay typically 10% from the measured ones, and within 25% four times in five, though small ones can be far off."}, "notes": ["The gradients are for atoms at rest. Vzz is the tensor's principal value of largest size. A coupling is the size of eQVzz/h, for the isotope's tabulated quadrupole moment Q (Stone, IAEA, INDC(NDS)-0833, 2021). A site's number counts its element's sites in the structure's order.", "Our tests had no ²H, and no ¹⁴N in a molecule. Where water or a CH₃, NH₃ or NH₄ group turns, a measured coupling is an average, and can be far smaller.", "The remaining notes are on the crystal's structure and ground state.", "r²SCAN+rVV10 puts Cu's and Ag's filled d levels too high, so such a compound's gap is typically 0.6 to 1.1 eV too narrow, and can close."], "caution": "Some of these results are doubtful; see the notes after them.", "values": {"sites": {"N": {"Vzz_1e21_V_per_m2": -7.16, "asymmetry": 0.26, "isotope": "14N", "quadrupole_coupling_size_MHz": 3.54, "highest_NQR_line_MHz": 2.88}, "H1": {"Vzz_1e21_V_per_m2": 2.81, "asymmetry": 0.08, "isotope": "2H", "quadrupole_coupling_size_MHz": 0.194, "highest_NQR_line_MHz": 0.149}, "H2": {"Vzz_1e21_V_per_m2": 2.82, "asymmetry": 0.08, "isotope": "2H", "quadrupole_coupling_size_MHz": 0.195, "highest_NQR_line_MHz": 0.15}, "H3": {"Vzz_1e21_V_per_m2": 2.84, "asymmetry": 0.06, "isotope": "2H", "quadrupole_coupling_size_MHz": 0.196, "highest_NQR_line_MHz": 0.15}, "H4": {"Vzz_1e21_V_per_m2": 2.9, "asymmetry": 0.05, "isotope": "2H", "quadrupole_coupling_size_MHz": 0.201, "highest_NQR_line_MHz": 0.153}, "H5": {"Vzz_1e21_V_per_m2": 2.88, "asymmetry": 0.05, "isotope": "2H", "quadrupole_coupling_size_MHz": 0.199, "highest_NQR_line_MHz": 0.152}, "Cu": {"Vzz_1e21_V_per_m2": 0.85, "asymmetry": 0.0, "Vzz_axis": "along c", "isotope": "63Cu", "quadrupole_coupling_size_MHz": 4.54, "highest_NQR_line_MHz": 2.27}, "C1": {"Vzz_1e21_V_per_m2": 2.75, "asymmetry": 0.86}, "C2": {"Vzz_1e21_V_per_m2": 2.81, "asymmetry": 0.88}, "C3": {"Vzz_1e21_V_per_m2": 3.12, "asymmetry": 0.02}, "C4": {"Vzz_1e21_V_per_m2": 3.23, "asymmetry": 0.02}, "C5": {"Vzz_1e21_V_per_m2": 3.72, "asymmetry": 0.06}, "P": {"Vzz_1e21_V_per_m2": 0.64, "asymmetry": 0.0}, "F1": {"Vzz_1e21_V_per_m2": 19.0, "asymmetry": 0.01}, "F2": {"Vzz_1e21_V_per_m2": 19.2, "asymmetry": 0.02}}}, "structure": {"cell": {"a": 12.279, "c": 6.71}, "sites": [["N", "8g", 0.0768, 0.1072, 0.8273], ["H", "8g", -0.0151, 0.8301, 0.2985], ["H", "8g", -0.0054, 0.2414, 0.937], ["H", "8g", 0.0812, 0.373, 0.7066], ["H", "8g", 0.1071, 0.7285, 0.5243], ["H", "8g", 0.1943, 0.7231, 0.0323], ["Cu", "2a", 0, 0, 0], ["C", "8g", 0.0546, 0.2145, 0.8291], ["C", "8g", 0.0716, 0.847, 0.301], ["C", "8g", 0.1045, 0.288, 0.7022], ["C", "8g", 0.1403, 0.7912, 0.4289], ["C", "8g", 0.1833, 0.2504, 0.5701], ["P", "2c", 0, 0.5, 0.25], ["F", "4f", 0, 0.5, 0.0075], ["F", "8g", 0.0458, 0.3767, 0.2495]], "relaxed_in": "r²SCAN+rVV10", "starting_structure": "a measured one from the Crystallography Open Database"}, "ground_state": {"method": "r²SCAN+rVV10", "program": "dft", "energy_above_hull_meV_per_atom": 195, "magnetic_order": "none"}, "notes_on_the_results": {"notes": ["By Löwdin's projections, Cu's d orbitals hold 9.68 electrons, and dxy + dx²−y² − (dxz + dyz)/2 − dz² is +0.02, with z along the axis of Vzz. These counts move charge from anions to cations, so they compare only between sites with like neighbours, and to about 0.03 electron. A positive imbalance makes Vzz more positive, but uneven p orbitals, which aren't counted, often outweigh it.", "Where the asymmetry is near 1, Vzz's sign and axis say little.", "The remaining notes are on the crystal's structure and ground state.", "Its volume ends 6% smaller than in the measured structure from which it began. The calculation leaves out thermal and zero-point expansion."]}, "run_times": {"this_property": ["r²SCAN+rVV10 single point with electric field gradients (52 atoms, 81 k-points): 26 s on 16 vCPUs (AMD EPYC).", "r²SCAN+rVV10 single point (52 atoms, 81 k-points): 34 s on 16 vCPUs (AMD EPYC).", "Together these used 16 vCPU-minutes."]}}